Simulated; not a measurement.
{"formula": "Mg2TaN3", "space_group": "C2/m", "property": "point defect", "of": {"defect": "S on N's site", "site": ["N", "8j", 0.2479, 0.1743, 0.2672]}, "method": {"name": "r²SCAN supercell at one k-point, searched from several starting structures in PBEsol, relaxed in VASP, given its energies by single points in our DFT code, corrected for its size, and set against HSE06's band edges", "program": "VASP 6.6.1 for the supercells' structures, with our DFT code for their energies, our DFT code for the band edges and the permittivity, and pydefect 0.10.1 for the correction", "known_error": "Twenty donors' levels were 0.15 eV from measured ones on average, but the seven deeper than 0.1 eV were 0.4 off and the worst 1.4; formation energies were 0.5 eV off for Schottky and Frenkel pairs, nearly all in halides, and a like calculation of neutral oxygen vacancies was 0.8 eV off. All those tests but the oxygen vacancies' had VASP's energies for the supercells, and not our DFT code's. The cells weren't relaxed again in our DFT code, which would usually change the energies only slightly."}, "notes": ["Charges from +1 to −1 were calculated, in a supercell of 96 atoms whose images lie 10.7 Å apart. There, at one mean-value k-point, away from Γ, VASP relaxed eleven defect structures with PBEsol, and then, with r²SCAN, the best at each charge that the defect held. A relaxation stops, often at its first step in the second functional, once it is predicted to gain under 4 meV more in the first or 8 meV in the second, and that gain is counted. One that runs out of steps may have up to 50 meV left. The size correction (after Kumagai and Oba) uses a static permittivity of 22 to 81 by axis. Of two sites it is on the one that is lowest at a charge of +1, by 0.12 eV in PBEsol. Its other charges were started only there, and on another site its levels may differ.", "N₂ is taken as no richer than at 1000 K and 1 bar, and all else is at 0 K.", "Only the nearest neighbours are listed, so longer bonds may be left out.", "The remaining notes are on the crystal's structure and ground state.", "The gap in r²SCAN is typically 20 to 30% too narrow, by our tests."], "caution": "Some of these results are doubtful; see the notes after them.", "values": {"host_band_gap_eV": 2.13, "stable_charges": [1, 0], "further_charges_may_be_stable": true, "transition_levels": [{"charges": "+1/0", "above_valence_band_eV": 2.13, "below_conduction_band_eV": 0.0, "kind": "shallow donor"}], "formation_energy_with_fermi_level_at_valence_band_top_eV": {"+1": 0.54, "0": 2.67}, "formation_energy_with_fermi_level_in_mid_gap_eV": 1.6, "growth_for_these_energies": {"favours_the_defect": "most", "chemical_potentials_from_elements_at_0_K_eV": {"S": -1.9, "N": -1.03}, "in_equilibrium_with": ["solid MgS from the Materials Project", "solid MgTa₂N₃ from the Materials Project"]}}, "structure": {"cell": {"a": 5.35, "b": 9.251, "c": 5.351, "beta": 109.64}, "sites": [["Mg", "2a", 0, 0, 0], ["Mg", "2d", 0, 0.5, 0.5], ["Mg", "4g", 0, 0.3372, 0], ["Ta", "4h", 0, 0.168, 0.5], ["N", "4i", 0.2308, 0, 0.7377], ["N", "8j", 0.2479, 0.1743, 0.2672]], "relaxed_in": "r²SCAN", "starting_structure": "a guess, made by putting other elements into another crystal's structure, and relaxing or resizing it with learned potentials"}, "ground_state": {"method": "r²SCAN", "program": "our DFT code", "energy_above_hull_meV_per_atom": 0, "magnetic_order": "none"}, "notes_on_the_results": {"notes": ["Aligned by the mean electrostatic potential, HSE06's valence-band top lies 0.52 eV below r²SCAN's, and its conduction-band bottom 0.08 eV above r²SCAN's, whose gap is 1.54 eV with the supercell's settings. These values leave out spin–orbit coupling, which narrows the ground state's gap by 0.03 eV. Unless it is said below, a deep level stays put while those edges move, so its depth changes by that edge's shift.", "The formation energies and levels are from single points in our DFT code with r²SCAN, at the same k-point, on the structures that VASP relaxed: the perfect cell's and the defect's at a charge of +1. The elements' energies are our DFT code's too, as the chemical potentials are. The structures, the spins, the orbitals that decide which states count and the band masses are VASP's. So are r²SCAN's own gap and band edges above.", "The level (+1/0) is shallow: no deeper state of its electron was found by a search that began in PBEsol, and a hydrogen-like model with a calculated band mass of 0.42 free-electron masses binds it by under 0.01 eV.", "At a charge of +1, it has 4 Mg at 2.33 Å and 2 Ta at 2.48 Å, where N had 2 Ta at 2.10 Å and 4 Mg at 2.19 to 2.27 Å.", "At a charge of −1 the extra electrons spread widely from each of the search's usual starting structures that settled in PBEsol, whose conduction band lies too low. So four distorted starting structures were relaxed again at a k-point where that band lies 0.34 eV higher. None gave a settled structure with those electrons localised in the gap. A DX centre isn't ruled out."]}, "run_times": {"this_property": ["Our DFT code, r²SCAN single point, 3 runs: from 6 s (12 atoms, 84 k-points) to 82 s (96 atoms, 1 k-point) on 4 vCPUs, summing to 2.0 min.", "Our DFT code, HSE06 single point with band energies (12 atoms, 84 k-points, bands at 2 k-points): 51 s on 16 vCPUs (AMD EPYC).", "Our DFT code, r²SCAN single point with band energies (12 atoms, 180 k-points, bands at 4 k-points): 6 s on 4 vCPUs (AMD EPYC).", "Our DFT code, r²SCAN DFPT Γ-point phonons, permittivity and Born charges with their ground state (12 atoms, 5×5×5 k-mesh, further k-points of its own for the field's response): 26 s on 16 vCPUs (AMD EPYC).", "pydefect, finite-size charge corrections, 10 runs: 3 to 4 s each on 4 vCPUs (AMD EPYC), summing to 32 s.", "Its runs, timed or not, include those on the perfect crystal, and any on an element, but not those behind its hull of competing phases."]}}